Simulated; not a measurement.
{"formula": "Ag3MnBr2F6", "space_group": "C2/m", "property": "electric field gradients and quadrupole couplings", "method": {"name": "r²SCAN+U (U = 1.7 eV on Mn)", "program": "dft", "known_error": "In our tests on 74 crystals, none a known magnet or with a U, 83 quadrupole couplings lay typically 10% from the measured ones, but small ones can be far off, and in four salts with nearly degenerate d orbitals Fe's Mössbauer splittings were mostly 1.6 to 3 times too large."}, "notes": ["The gradients are for atoms at rest. Vzz is the tensor's principal value of largest size. A coupling is the size of eQVzz/h, for the isotope's tabulated quadrupole moment Q (Stone, IAEA, INDC(NDS)-0833, 2021). A site's number counts its element's sites in the structure's order.", "The gradients are those of the magnetic state, whose order, uneven filling of the orbitals or slight distortion can give a site a gradient or an asymmetry that the structure's symmetry forbids. Where it makes a site's atoms differ, the largest is given. An NQR line leaves out the hyperfine field of that order, which would split it.", "The remaining notes are on the crystal's structure and ground state.", "r²SCAN+U can choose the wrong magnetic order, or give one to a crystal that really has none."], "caution": "The crystal's structure or ground state is in some doubt; see the notes after the results.", "values": {"sites": {"Ag1": {"Vzz_1e21_V_per_m2": 3.46, "asymmetry": 0.19}, "Ag2": {"Vzz_1e21_V_per_m2": 6.47, "asymmetry": 0.57}, "Mn": {"Vzz_1e21_V_per_m2": -1.43, "asymmetry": 0.41, "isotope": "55Mn", "quadrupole_coupling_size_MHz": 11.4, "highest_NQR_line_MHz": 3.32}, "Br": {"Vzz_1e21_V_per_m2": 22.1, "asymmetry": 0.36, "Vzz_axis": "at 35° to its shortest bond (to Ag)", "isotope": "79Br", "quadrupole_coupling_size_MHz": 165, "highest_NQR_line_MHz": 84.1}, "F1": {"Vzz_1e21_V_per_m2": 12.2, "asymmetry": 0.1}, "F2": {"Vzz_1e21_V_per_m2": 13.6, "asymmetry": 0.36}}}, "structure": {"cell": {"a": 12.908, "b": 6.331, "c": 4.901, "beta": 91.59}, "sites": [["Ag", "2a", 0, 0, 0], ["Ag", "4f", 0.25, 0.25, 0.5], ["Mn", "2d", 0, 0.5, 0.5], ["Br", "4i", 0.1936, 0, 0.8842], ["F", "4i", 0.383, 0, 0.2886], ["F", "8j", 0.0588, 0.2932, 0.2951]], "relaxed_in": "r²SCAN+U (U = 1.7 eV on Mn)", "starting_structure": "a calculated one from the Alexandria database"}, "ground_state": {"method": "r²SCAN+U", "program": "dft", "energy_above_hull_meV_per_atom": 9, "magnetic_order": "ferromagnetic", "kind_of_order_is_decided_in_this_method": false}, "notes_on_the_results": {"notes": ["By Löwdin's projections, Br's p orbital along the axis of Vzz holds 1.69 electrons, and the two across it 1.83 each on average. These counts move charge from anions to cations, so they compare only between sites with like neighbours, and to about 0.03 electron. In our tests an imbalance of under 0.2 electron followed the gradient poorly.", "At Ag1, Ag2, Mn, F1 and F2, a coarser mesh of k-points may change the gradient by up to a quarter, or by 0.04 × 10²¹ V/m² where it is small.", "The remaining notes are on the crystal's structure and ground state.", "The magnetic order is undecided, since the lowest states are too close to rank with confidence.", "The electrons with a U may settle in several states, and this is the lowest that a search found in this cell.", "The ground state's Fermi level lies about 0.5 eV below a gap of about 1.4 eV, with 1 hole between them for every 12 atoms.", "The crystal comes out as a metal with its U, which suits insulators: a U favours moments, and an order of charges or orbitals that would open a gap can be missed."]}, "run_times": {"this_property": ["r²SCAN+U single point with electric field gradients, 2 runs (12 atoms, spin-polarised): 73 s (448 k-points) and 3.2 min (960 k-points) on 16 vCPUs (Intel Xeon).", "r²SCAN+U single point (12 atoms, 512 k-points, spin-polarised): 95 s on 16 vCPUs (Intel Xeon).", "Together these used 97 vCPU-minutes."]}}